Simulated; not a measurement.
{"formula": "Rh2MnGa", "space_group": "P4/mmm", "property": "plasma frequency and Fermi velocity", "method": {"name": "r²SCAN", "program": "The DFT code and BoltzTraP2 26.3.1", "known_error": "In our tests on 28 metals, its plasma frequencies missed the measured ones by 13% in the median and were mostly too high, most of all in the magnets Fe and FeSn, at 1.7 and 2.6 times the measured."}, "notes": ["BoltzTraP2 interpolated the bands from 1188 irreducible k-points. The sums over the Fermi surface are at 300 K, without spin–orbit coupling, averaged over magnetic domains. The plasma frequency is Drude's, unscreened. All electrons are taken to have one mean free path λ, which isn't calculated. Correlations that make electrons heavier are left out.", "These are the figures of the magnetic order that is given, and can change much with that order.", "The remaining notes are on the crystal's structure and ground state.", "r²SCAN can give a metal moments that are too large, or that the real one lacks, and can choose the wrong order."], "caution": "The crystal's structure or ground state is in some doubt; see the notes after the results.", "structure": {"cell": {"a": 4.24, "c": 3.051}, "sites": [["Rh", "2e", 0, 0.5, 0.5], ["Mn", "1a", 0, 0, 0], ["Ga", "1c", 0.5, 0.5, 0]], "relaxed_in": "r²SCAN", "starting_structure": "a calculated one from the Open Quantum Materials Database"}, "values": {"plasma_frequency_eV": 3.28, "rms_fermi_velocity_1e5_m_per_s": 3.85, "resistivity_times_mean_free_path_1e-16_ohm_m2": 19.1, "lowest_plasma_frequency_eV": 2.74, "highest_plasma_frequency_eV": 4.15, "resistivity_times_mean_free_path_along_best_axis_1e-16_ohm_m2": 12.0, "resistivity_times_mean_free_path_along_worst_axis_1e-16_ohm_m2": 27.1}, "ground_state": {"method": "r²SCAN", "program": "dft", "energy_above_hull_meV_per_atom": 24, "magnetic_order": "antiferromagnetic", "kind_of_order_is_decided_in_this_method": false}, "notes_on_the_results": {"notes": ["The plasma frequency is 2.74 eV in the ab plane and 4.15 along c, with a root mean square of 3.28. On their own k-mesh, these sums have 0.38 states per eV and atom at the Fermi level.", "The resistivity times λ is 27.1 × 10⁻¹⁶ Ω m² in the ab plane and 12.0 along c, with a harmonic mean of 19.1.", "The remaining notes are on the crystal's structure and ground state.", "The crystal lies 24 meV per atom above another structure of this formula, one from the Materials Project in space group Fm-3m.", "The magnetic order is undecided, since the lowest states are too close to rank with confidence.", "In its magnetic order, a distortion strains the crystal by up to 0.3% and shifts atoms by up to 0.02 Å, which is averaged out in the structure that is given."]}, "run_times": {"this_property": ["r²SCAN single point with band energies, 11 runs (16 atoms, 960 k-points, spin-polarised): from 35 s (bands at 80 k-points) to 2.6 min (bands at 320 k-points) on 16 vCPUs, summing to 17 min.", "BoltzTraP2, band interpolation and Boltzmann transport, 4 runs (16 atoms, 18 bands): from 5 s (80 irreducible k-points) to 12 s (1,188 irreducible k-points) on 4 vCPUs (Intel Xeon), summing to 27 s.", "Together these used 4.5 vCPU-hours."]}}